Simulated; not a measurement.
{"formula": "CaIn2Te4", "space_group": "Cccm", "property": "spin–orbit splittings at the band edges", "method": {"name": "r²SCAN with spin–orbit coupling", "program": "dft", "known_error": "In our tests on 11 semiconductors with no atom heavier than tellurium, r²SCAN's split-off energies were typically 5% under the measured ones (in Carrier and Wei, arXiv:cond-mat/0403409), while its gaps are usually too narrow, and its spin splittings have had only one test against measurement (Sakano et al., arXiv:1205.3005)."}, "notes": ["The bands, and so the gap, were made self-consistent with spin–orbit coupling, with no atom moved.", "The crystal has an inversion, which with time reversal keeps every level twofold, so no band's spins are split.", "Coordinates of k are in the reciprocal axes of the conventional cell.", "The remaining notes are on the crystal's structure and ground state.", "Without spin–orbit coupling, a narrow gap in r²SCAN+rVV10 of a compound of Sb, Te, Hg or Tl can be too wide as well as too narrow."], "caution": "The crystal's structure or ground state is in some doubt; see the notes after the results.", "values": {"r²SCAN_gap_without_the_coupling_eV": 1.1, "r²SCAN_gap_with_the_coupling_eV": 1.01, "valence_top_at": "near k = (0, 0, 0.38)", "conduction_bottom_at": "zone-boundary point k = (0, 1, 0)", "valence_spin_splitting_meV": 0, "valence_spin_splitting_coefficient_α_eV_Å": 0, "conduction_spin_splitting_meV": 0, "conduction_spin_splitting_coefficient_α_eV_Å": 0}, "structure": {"cell": {"a": 7.168, "b": 11.482, "c": 11.538}, "sites": [["Ca", "4a", 0, 0, 0.25], ["In", "8l", 0.0032, 0.2699, 0], ["Te", "8k", 0.25, 0.25, 0.1885], ["Te", "8l", 0.2207, 0.9365, 0]], "relaxed_in": "r²SCAN+rVV10", "starting_structure": "a calculated one from the Alexandria database"}, "ground_state": {"method": "r²SCAN+rVV10", "program": "dft", "energy_above_hull_meV_per_atom": 33, "magnetic_order": "none"}, "notes_on_the_results": {"notes": ["Without the coupling, neither edge is a threefold level that lies clear of the other bands, so no split-off energy is given.", "The remaining notes are on the crystal's structure and ground state.", "Learned potentials relaxed some other structures of this formula and put them higher, and DFT didn't calculate them, so one may still be lower."]}, "run_times": {"this_property": ["r²SCAN single point, 2 runs (14 atoms): 15 s (24 k-points) and 31 s (96 k-points) on 4 vCPUs (AMD EPYC).", "r²SCAN single point with band energies, 2 runs (14 atoms, 24 k-points): 11 s (bands at 43 k-points) and 11 s (bands at 34 k-points) on 16 vCPUs (AMD EPYC).", "r²SCAN single point with band energies, 3 runs (14 atoms, 24 k-points): from 17 s (bands at 17 k-points) to 20 s (bands at 25 k-points) on 4 vCPUs (AMD EPYC), summing to 55 s.", "r²SCAN+SOC single point with band energies (14 atoms, 24 k-points, with a search for the band edges over many further k-points): 30 s on 16 vCPUs (AMD EPYC).", "Together these used 21 vCPU-minutes."]}}